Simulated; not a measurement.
{"formula": "Ba2ZnBi2", "space_group": "Ibam", "property": "point defect", "of": {"defect": "interstitial H"}, "method": {"name": "r²SCAN+rVV10 supercell at one k-point, searched from several starting structures in PBEsol, corrected for its size, and set against HSE06's band edges", "program": "VASP 6.6.1, with our DFT code for the band edges and the permittivity, and pydefect 0.10.1 for the correction", "known_error": "Hydrogen's levels were 0.07 eV from measured ones on average in eight semiconductors; formation energies were 0.5 eV off for Schottky and Frenkel pairs, nearly all in halides, and a like calculation of neutral oxygen vacancies was 0.8 eV off."}, "notes": ["Charges from +1 to −1 were calculated, in a supercell of 50 atoms whose images lie 13.4 Å apart. There, at one mean-value k-point, away from Γ, VASP relaxed ten defect structures with PBEsol, and then, with r²SCAN+rVV10, the best at each charge that the defect held. A relaxation stops, often at its first step in the second functional, once it is predicted to gain under 4 meV more in the first or 8 meV in the second, and that gain is counted. One that runs out of steps may have up to 50 meV left. The size correction (after Kumagai and Oba) uses a static permittivity of 17 to 26 by axis.", "H₂ is taken as no richer than at 1000 K and 1 bar, and all else is at 0 K.", "The remaining notes are on the crystal's structure and ground state.", "Without spin–orbit coupling, the gap in r²SCAN+rVV10 of a compound of Pb, Bi or Po can be far wider than the real one, as it is in PbTe and Bi₂Te₃.", "With spin–orbit coupling a gap in r²SCAN+rVV10 is usually too narrow, so it needn't be nearer the real one than the gap without."], "caution": "Some of these results are doubtful; see the notes after them.", "structure": {"cell": {"a": 7.299, "b": 14.372, "c": 7.096}, "sites": [["Ba", "8j", 0.207, 0.3647, 0], ["Zn", "4a", 0, 0, 0.25], ["Bi", "8j", 0.2088, 0.1129, 0]], "relaxed_in": "r²SCAN+rVV10", "starting_structure": "a measured one from the Crystallography Open Database"}, "values": {"host_band_gap_eV": 0.55, "stable_charges": [1, -1], "further_charges_may_be_stable": true, "transition_levels": [{"charges": "+1/-1", "above_valence_band_eV": 0.03, "below_conduction_band_eV": 0.52}], "formation_energy_with_fermi_level_at_valence_band_top_eV": {"+1": 1.34, "-1": 1.41}, "formation_energy_with_fermi_level_in_mid_gap_eV": 1.13, "growth_for_these_energies": {"favours_the_defect": "most", "chemical_potentials_from_elements_at_0_K_eV": {"H": -0.71}, "in_equilibrium_with": ["H₂ gas at 1000 K and 1 bar"]}}, "ground_state": {"method": "r²SCAN+rVV10", "program": "our DFT code", "energy_above_hull_meV_per_atom": 0, "magnetic_order": "none"}, "notes_on_the_results": {"notes": ["Aligned by the mean electrostatic potential, HSE06's valence-band top lies 0.12 eV below r²SCAN+rVV10's, and its conduction-band bottom 0.16 eV above r²SCAN+rVV10's, whose gap is 0.27 eV with the supercell's settings. Spin–orbit coupling is left out, and may narrow that gap by up to about 1 eV. Unless it is said below, a deep level stays put while those edges move, so its depth changes by that edge's shift.", "The level (+1/−1) takes more than one electron at once, but there the charge 0 lies 0.02 eV higher by a hydrogen-like estimate, so near that a negative U isn't shown.", "At a charge of +1, it has 1 Bi at 1.87 Å. At a charge of −1, it has 4 Ba at 2.73 Å.", "The level (+1/−1) lies so near the valence-band top that the charge +1 may not be stable. Only its likeliest places were calculated, so a lower one may have been missed. Only the nearest neighbours are listed, so longer bonds may be left out.", "The remaining notes are on the crystal's structure and ground state.", "Spin–orbit coupling takes the ground state's density of states at the Fermi level from 0.00 to 0.07 per eV per atom."]}, "run_times": {"this_property": ["Our DFT code, r²SCAN single point, 2 runs (10 atoms): 9 s (32 k-points) and 12 s (120 k-points) on 4 vCPUs (AMD EPYC).", "Our DFT code, r²SCAN single point with band energies (10 atoms, 72 k-points, bands at 80 k-points): 10 s on 16 vCPUs (AMD EPYC).", "Our DFT code, r²SCAN single point with band energies (10 atoms, 72 k-points, bands at 22 k-points): 17 s on 4 vCPUs (AMD EPYC).", "Our DFT code, HSE06 single point with band energies (10 atoms, 48 k-points, bands at 2 k-points): 96 s on 16 vCPUs (Intel Xeon).", "Our DFT code, r²SCAN single point with band energies (10 atoms, 48 k-points, bands at 4 k-points): 13 s on 4 vCPUs (Intel Xeon Platinum 8488C).", "Our DFT code, r²SCAN DFPT Γ-point phonons, permittivity and Born charges with their ground state (10 atoms, 120 k-points, 7×7×7 k-mesh for the density and further k-points of its own for the field's response): 11 s on one H100 GPU.", "pydefect, finite-size charge corrections, 10 runs: 2 to 3 s each on 4 vCPUs, summing to 23 s.", "Its runs, timed or not, include those on the perfect crystal, and any on an element, but not those behind its hull of competing phases."]}}